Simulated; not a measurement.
{"formula": "YbCd4O(BO3)3", "space_group": "Cm", "property": "Bader charges", "method": {"name": "r²SCAN, with Bader's analysis of the density", "program": "our DFT code", "known_error": "In our tests on over 100 crystals, our DFT code's and VASP's mean charges of an element differed by 0.01 e in the median, and by about 0.3 e at most, in perchlorates, where our DFT code's match a calculation with all the electrons."}, "notes": ["Sites are numbered by element in the order of the structure's list, and are given only where an element's atoms differ by 0.05 e or more.", "A Bader charge is not an oxidation state: in a salt it's usually smaller, and in an alloy it also counts how the atoms share the space.", "Our own script averages the atoms' charges, and gives any maximum of the density on a bond between two like atoms of a non-metal or metalloid to those atoms.", "The values leave out spin–orbit coupling.", "The remaining notes are on the crystal's structure and ground state.", "r²SCAN binds trivalent Yb too weakly, by about 0.6 eV for each Yb atom beyond its usual error, and divalent YbCl₂ by 0.4, in our tests against measurement. It also puts Yb's filled 4f levels too high, which narrows the gap of a compound of divalent Yb or closes it.", "Beside the open 4f shell of trivalent Ce, Eu or Yb, the gap in r²SCAN usually opens at the 4f levels, and was 4 to 8 times too narrow in our tests on five oxides.", "r²SCAN can choose the wrong magnetic order, or give one to a crystal that really has none."], "caution": "The crystal's structure or ground state is in some doubt; see the notes after the results.", "structure": {"cell": {"a": 7.906, "b": 15.739, "c": 3.457, "beta": 99.87}, "sites": [["Yb", "2a", 0.0018, 0, -0.0031], ["Cd", "4b", 0.14, 0.3886, 0.3328], ["Cd", "4b", 0.2597, 0.1842, 0.6303], ["B", "2a", 0.3664, 0, 0.7036], ["B", "4b", 0.4497, 0.3046, 0.083], ["O", "2a", 0.1915, 0, 0.5821], ["O", "2a", 0.8273, 0, 0.4238], ["O", "4b", 0.0851, 0.14, 0.0646], ["O", "4b", 0.2875, 0.3236, 0.8879], ["O", "4b", 0.4531, 0.0761, 0.7637], ["O", "4b", 0.4759, 0.2328, 0.3088]], "relaxed_in": "r²SCAN", "starting_structure": "a measured one from the Crystallography Open Database"}, "values": {"mean_charges_e": {"Yb": 2.2, "Cd": 1.37, "B": 2.4, "O": -1.49}, "charges_of_unlike_sites_e": {"O1": -1.56, "O2": -1.33, "O3": -1.51, "O4": -1.51, "O5": -1.48, "O6": -1.51}, "mean_basin_volumes_Å3": {"Yb": 12.5, "Cd": 14.2, "B": 1.5, "O": 13.8}}, "ground_state": {"method": "r²SCAN", "program": "our DFT code", "energy_above_hull_meV_per_atom": 5, "magnetic_order": "ferromagnetic", "kind_of_order_is_decided_in_this_method": false}, "notes_on_the_results": {"notes": ["The remaining notes are on the crystal's structure and ground state.", "The magnetic order is undecided, since the lowest states are too close to rank with confidence."]}, "run_times": {"this_property": ["Our DFT code, r²SCAN single point with Bader charges (18 atoms, 192 k-points, spin-polarised): 2.2 min on 16 vCPUs (AMD EPYC)."]}}